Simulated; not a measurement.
{"formula": "Ni5Sb(PO4)6", "space_group": "R3", "property": "refractive index and optical absorption", "method": {"name": "r²SCAN+U by independent particles, moved to HSE06's gap, without excitons, local fields, phonons or spin–orbit coupling", "program": "dft", "known_error": "We have no test on magnets, and in our tests on 54 other crystals with direct gaps over 1.2 eV, it missed the refractive index measured below the gap by 3% on average."}, "notes": ["HSE06 can hold up moments and open a false gap in a compound that is really a metal, as many with one d electron or a mixed valence are.", "The onsets share the error of HSE06's gap. In our tests on 44 magnetic insulators of 3d metals, HSE06 missed the measured gap, mostly an edge of absorption, by 0.7 eV on average, and was usually too wide.", "The remaining notes are on the crystal's structure and ground state.", "In our tests on oxides of divalent Mn or Ni, the gap in r²SCAN with a U was mostly too narrow, by up to 1.8 eV.", "r²SCAN+U can choose the wrong magnetic order, or give one to a crystal that really has none."], "caution": "Some of these results are doubtful; see the notes after them.", "structure": {"cell": {"a": 8.526, "c": 20.448}, "sites": [["Ni", "3a", 0, 0, 0], ["Ni", "3a", 0, 0, 0.1352], ["Ni", "3a", 0, 0, 0.3568], ["Ni", "3a", 0, 0, 0.4964], ["Ni", "3a", 0, 0, 0.6374], ["Sb", "3a", 0, 0, 0.8542], ["P", "9b", 0.0069, 0.7067, 0.2442], ["P", "9b", 0.0373, 0.3659, 0.4115], ["O", "9b", 0.0054, 0.8297, 0.5696], ["O", "9b", 0.0255, 0.8427, 0.921], ["O", "9b", 0.0173, 0.8097, 0.3062], ["O", "9b", 0.1354, 0.4701, 0.4752], ["O", "9b", 0.1388, 0.6716, 0.8511], ["O", "9b", 0.1655, 0.4482, 0.3535], ["O", "9b", 0.1614, 0.4876, 0.091], ["O", "9b", 0.1779, 0.4673, 0.733]], "relaxed_in": "r²SCAN+U (U = 2.4 eV on Ni)", "starting_structure": "a calculated one from the Alexandria database"}, "values": {"refractive_index_at_long_wavelengths": 2.46, "electronic_permittivity": 6.06, "refractive_index_at_589_nm": 1.55, "refractive_index_at_589_nm_by_polarisation": {"across c": 1.34, "along c": 1.93}, "birefringence_at_long_wavelengths": 0.308, "birefringence_at_589_nm": 0.588, "abbe_number": null, "onset_of_direct_absorption_at_1_per_μm_eV": 0.99, "onset_above_band_gap_eV": 0.11, "onset_of_direct_absorption_at_10_per_μm_eV": 1.09, "direct_absorption_at_589_nm_per_μm": 12, "efficiency_of_an_ideal_solar_cell_0.5_μm_thick_by_direct_absorption_percent": 27.1}, "ground_state": {"method": "r²SCAN+U", "program": "dft", "energy_above_hull_meV_per_atom": 115, "magnetic_order": "antiferromagnetic", "kind_of_order_is_decided_in_this_method": false}, "notes_on_the_results": {"notes": ["Every transition is moved up by 0.55 eV, which makes the least direct gap 0.88 eV, as in HSE06. That is also its band gap.", "The transition across r²SCAN+U's least direct gap is forbidden or nearly so: its Kane energy 2|p|²/m is under 0.01 eV. No transition at that point up to 3.0 eV higher has a mean Kane energy of 1 eV.", "The polarisations' onsets lie close together: their spread, from where one reaches 1 per μm to where all do, is 0.02 eV.", "Up to 8 eV, the mean ε₂, smoothed by 0.1 eV, has peaks of 12 at 1.2 eV and 1.1 at 6.5 eV.", "Light of 589 nm lies above the direct gap, so the index there is the real part of a complex one, which we haven't tested and which can change fast with the wavelength. The mean index doesn't rise from 656 nm to 486, where it is 1.73 and 1.30, so it has no Abbe number.", "Sunlight (AM1.5G) offers 52.1 mA/cm² above the band gap of 0.88 eV, of which a film 500 nm thick on a mirror, with no reflection at its front, absorbs 49.7. With only the radiative loss of a perfect absorber with that gap, a film's efficiency would be 27.1%. That is as uncertain as the absorption near the edge.", "The shift exceeds the gap that it corrects, so the strength of the absorption near the edge is uncertain. Where that absorption is strong, the index is uncertain too, even at long wavelengths. In a magnet one shift for all transitions is crude, and those within an ion's own shell, which colour many such crystals, are missing. If p, d or f levels of Sb form a band edge, spin–orbit coupling mixes them, which can brighten a weak or forbidden transition, though not one that parity forbids.", "The remaining notes are on the crystal's structure and ground state.", "The magnetic order is undecided, since the lowest states are too close to rank with confidence.", "The ground state's band edges weren't searched for again with spin–orbit coupling, so its gap with that may be too wide."]}, "run_times": {"this_property": ["HSE06 single point with band energies, 2 runs (72 atoms, 4 k-points, bands at 2 k-points, spin-polarised): 83 to 91 s each on 32 vCPUs (AMD EPYC).", "PBEsol+U single point, 2 runs (72 atoms, 4 k-points, spin-polarised): 20 to 24 s each on 4 vCPUs (AMD EPYC).", "PBEsol+U search for the lowest filling of the orbitals (72 atoms, 4 k-points, spin-polarised, light settings): 2.1 min on 4 vCPUs (AMD EPYC).", "r²SCAN+U single point with independent-particle optics (72 atoms, 108 k-points, 522 bands, k·p interpolation between the k-points, spin-polarised): 8.1 min on 16 vCPUs (AMD EPYC).", "r²SCAN+U single point with independent-particle optics (72 atoms, 108 k-points, 1 k-point for the optics, 131 empty bands, spin-polarised): 8.6 min on 16 vCPUs (AMD EPYC).", "Together these used 6.2 vCPU-hours."]}}